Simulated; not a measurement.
{"step": "Al(N(CH3)2)2* + RuCl2(CO)3* → Al(N(CH3)2)2Cl* + RuCl(CO)3*", "face": "RuAl(110)", "about": "Part of a network of reactions for the thermal atomic layer deposition of RuAl on itself. The slab was cut from the crystal at rev-vdW-DF2's lattice (a = 2.993 Å), and is 6.3 Å thick, with its lowest 50% of atoms held and Al and Ru outermost. In rev-vdW-DF2 its surface energy is 42% above that of the lowest face that was tried, (100), at chemical potentials midway between those of the film's equilibria with its two neighbouring solids. In rev-vdW-DF2's tests of this slab with Cl, CO and an adatom, a finer k-mesh than the energies' moved an energy of adsorption by up to 0.007 eV (0.4%), a wider cell (where the site was the same) by 0.01 eV (0.6%), and more held layers by 0.05 eV (2.7%), where the percentages are of those energies' mean size. The clean slab has no moment in rev-vdW-DF2, but r²SCAN+rVV10 has a magnetic state that is 1 meV an atom lower, which isn't used.", "method": "Plane-wave PAW DFT in our DFT code. rev-vdW-DF2 made the structures and vibrations, from starts that learned potentials proposed, and r²SCAN+rVV10, optB88-vdW and RPBE are single points on those structures. optB88-vdW is close kin to rev-vdW-DF2, so their agreement shows little, and RPBE has no dispersion, so it binds large fragments too weakly. A star marks what is adsorbed. Each fragment is alone in its cell on a clean face, where a film that grows is crowded and rough. Energies are electronic, with no zero-point energy unless they say so. The slab is Al56Ru56, with its lowest 56 atoms held, in a cell of 1.77 nm² by 27.5 Å, with a dipole correction. Its k-mesh is 2×2 shifted for structures and 3×3 shifted for energies, which are extrapolated from a Gaussian smearing of 0.2 eV. Each energy had a search for lower electronic states. rev-vdW-DF2's also tested for a magnet, and the other methods have spin only where it found one. Wavenumbers are with the slab held still, so by the reduced mass the stretch of a bond to one of its atoms is too low, by up to about half where that atom is much the lighter. Reactants and products are each at their lowest found, and apart, from runs that aren't among those timed here. For a metal complex that any cycle doses, a whole silane, H2, O2, O3 and N2O, that is only among the forms in which it lands from the gas. Atoms count as bonded within 1.22 times the sum of their covalent radii plus 0.1 Å, and hollows of different stacking aren't told apart.", "search": "The learned potential PET-MAD began 36 scans and 80 guesses with the bonds half made, and refined the lowest, which it also tried at 24 other places. Another learned potential climbed from 32 copies of the lowest tops. DFT tried 2 of the lowest paths, and a lower one may exist. Moves between sites and conformers are taken to be faster than the step. One calculator jumped between all these structures, which is the likely cause of any warning on its trajectory's energy.", "known_errors": ["Against 15 barriers of small molecules on Ru, Rh, Ir and NiAl, derived from measurements (three are those of functionals that match molecular beams, one of them RPBE), the mean absolute error was 0.41 eV (46% of the mean size) in rev-vdW-DF2, 0.50 (55%) in r²SCAN+rVV10, 0.35 (39%) in optB88-vdW and 0.16 (18%) in RPBE. On average rev-vdW-DF2 put the 7 from the gas 0.56 eV (77%) too low, the 5 splittings on the surface 0.29 eV (31%) too low and the 3 recombinations 0.28 eV (22%) too high. In rev-vdW-DF2, 29 differences between them of over 0.2 eV (0.87 on average) were 58% off, and 86% had the right sign. So rev-vdW-DF2 missed our pass mark (0.2 eV and 25%, with differences under 50% off and 85% right in sign). RPBE met it. Trends between faces are barely tested. No measured case had a halogen, a precursor or a large ligand, or was on Mo or a silicide.", "In all 26 whole reactions that were checked against tabulated enthalpies (of metal halides, carbonyls and RuO₄), all four methods put the way from the gaseous precursor to the film too far uphill, by a mean 1.6 to 1.9 eV a molecule (47% to 57% of the mean size). Their spread doesn't show this error, and how it's shared among the steps is unknown.", "A random 162 steps were searched again on PET-MAD alone, about three times as hard and from another seed. In rev-vdW-DF2 its top was over 0.1 eV lower (about 14% of a typical barrier) in 24, and that much higher in 11. Only 10 of the lower ones were converged saddles that lead to the products, and those were at most 0.5 eV lower.", "As a test of the program alone, VASP made r²SCAN+rVV10 single points on the same structures for 1099 steps of smaller fragments without spin. Its barriers differed from our DFT code's by a mean 0.004 eV (0.6% of their mean size), and by at most 0.03."], "outcome": "The top is a saddle that was converged on DFT's forces, with a negative curvature along its mode. DFT relaxations from its two sides gave the structures before and after it. Those could stop at 0.05 eV/Å, so either may be a shelf and no true minimum.", "top_above_the_reactants_eV": {"rev-vdW-DF2": 0.5, "r²SCAN+rVV10": 0.43, "optB88-vdW": 0.39, "RPBE": 0.61, "range": "0.22 eV, 46% of their mean size (0.11 eV without RPBE)"}, "reaction_energy_eV": {"rev-vdW-DF2": -1.17, "r²SCAN+rVV10": -1.32, "optB88-vdW": -1.2, "RPBE": -1.06, "range": "0.26 eV, 22% of their mean size (0.15 eV without RPBE)", "signs": "agree"}, "rates": {"about": "By transition-state theory, at kT/h over the highest in free energy of the top and the two sides, with no tunnelling, diffusion or count of equivalent paths. Where two fragments meet, a constant is per site, and is to be multiplied by both coverages. The adsorbate's atoms vibrate harmonically on a rigid slab, with imaginary modes and those under 50 cm⁻¹ raised to that, which understates the entropy of what is loosely bound.", "°C": [200, 300, 400], "forward": {"rev-vdW-DF2_zero_point_change_to_the_top_eV": -0.02, "rev-vdW-DF2_prefactor_over_the_top_at_300_°C_per_s": "2.4e+12", "log10_rate_constant_per_s": {"rev-vdW-DF2": [7.2, 8.1, 8.7], "r²SCAN+rVV10": [8.0, 8.8, 9.3], "optB88-vdW": [8.4, 9.1, 9.6], "RPBE": [6.1, 7.2, 7.9], "range": [2.3, 1.9, 1.7], "range_without_RPBE": [1.2, 1.0, 0.9]}}, "backward": {"rev-vdW-DF2_zero_point_change_to_the_top_eV": -0.11, "rev-vdW-DF2_prefactor_over_the_top_at_300_°C_per_s": "1.0e+13", "log10_rate_constant_per_s": {"rev-vdW-DF2": [-3.6, -0.7, 1.4], "r²SCAN+rVV10": [-4.5, -1.4, 0.8], "optB88-vdW": [-2.7, 0.0, 2.0], "RPBE": [-3.6, -0.7, 1.4], "range": [1.8, 1.4, 1.2], "range_without_RPBE": [1.8, 1.4, 1.2]}}}, "in_rev-vdW-DF2": {"apart": {"Al(N(CH3)2)2*": "Al to 1 Al and 2 Ru; N to 1 Ru", "RuCl2(CO)3*": "Ru to 2 Al and 2 Ru; C to 1 Al and 2 Ru (×2); O to 1 Ru (×2); Cl to 2 Ru (×2)", "Al(N(CH3)2)2Cl*": "Al to 1 Al and 2 Ru; N to 1 Ru (×2)", "RuCl(CO)3*": "Ru to 2 Al and 2 Ru; C to 1 Al and 2 Ru (×3); O to 1 Ru (×2); Cl to 2 Ru"}, "along_the_path": {"before": {"eV_against_the_top_on_the_structures_mesh": -0.28, "parting_Ru20–Cl27_Å": 2.34, "forming_Al1–Cl27_Å": 4.58, "bonded": "Al to 2 Al and 1 Ru; H to 1 Ru (×2); Ru to 2 Al and 2 Ru; C to 1 Al and 2 Ru (×3); O to 1 Ru; Cl to 2 Ru"}, "top": {"eV_against_the_top_on_the_structures_mesh": 0.0, "parting_Ru20–Cl27_Å": 2.42, "forming_Al1–Cl27_Å": 3.39, "bonded": "Ru to 2 Al and 2 Ru; C to 1 Al and 2 Ru (×3); O to 1 Ru (×2); Cl to 2 Ru"}, "after": {"eV_against_the_top_on_the_structures_mesh": -0.86, "parting_Ru20–Cl27_Å": 4.41, "forming_Al1–Cl27_Å": 2.13, "bonded": "H to 1 Ru (×2); Ru to 2 Al and 2 Ru; C to 1 Al and 2 Ru (×3); O to 1 Ru (×2); Cl to 2 Ru"}}, "at_the_top": {"bonds_to_the_slab_Å": {"Ru20–Al(s)": [2.59, 2.62], "Ru20–Ru(s)": [2.72, 2.86], "C21–Ru(s)": [2.1, 2.22], "C21–Al(s)": [2.31], "O22–Ru(s)": [2.26], "C23–Ru(s)": [1.98, 2.06], "C23–Al(s)": [2.4], "C25–Ru(s)": [2.06, 2.1], "C25–Al(s)": [2.18], "O26–Ru(s)": [2.29], "Cl28–Ru(s)": [2.49, 2.54]}, "own_bonds_Å": {"C2–H4": 1.16, "Al1–N6": 1.79, "C2–N6": 1.44, "N6–C7": 1.46, "C11–H12": 1.16, "Al1–N15": 1.8, "C11–N15": 1.44, "N15–C16": 1.44, "Ru20–C21": 2.03, "C21–O22": 1.24, "Ru20–C23": 2.54, "Ru20–O24": 2.25, "C23–O24": 1.24, "Ru20–C25": 1.99, "Al1–O26": 1.75, "C25–O26": 1.34, "Ru20–Cl27": 2.42, "Ru20–Cl28": 2.71}, "bader_charge_e": -2.42, "bader_charges_e": {"Al1": 2.41, "C2": 0.36, "N6": -1.42, "C7": 0.35, "C11": 0.34, "N15": -1.43, "C16": 0.34, "Ru20": 0.38, "C21": 0.33, "O22": -1.05, "C23": 0.38, "O24": -1.08, "C25": -0.04, "O26": -1.32, "Cl27": -0.54, "Cl28": -0.48}, "work_function_eV": {"clean": 4.91, "with_it": 4.88}, "d_band_centre_of_the_bonded_atoms_when_clean_eV": -0.83, "largest_move_of_a_slab_atom_Å": 0.24, "wavenumbers_cm-1": "96i 48 64 77 86 91 94 104 110 127 134 139 143 154 159 171 177 199 213 221 236 260 265 268 274 278 282 299 303 314 319 342 344 358 385 392 396 406 448 454 468 554 612 681 721 954 965 1008 1044 1052 1057 1083 1107 1146 1149 1157 1235 1242 1300 1315 1351 1358 1369 1393 1408 1420 1427 1438 1442 1459 1480 1488 2256 2305 2484 2872 2918 2922 2935 2940 3010 3011 3035 3051", "structure_Å": "Al1 0.00 0.00 3.20; C2 1.33 2.47 3.12; H3 0.33 2.86 2.92; H4 1.91 2.51 2.11; H5 1.87 3.17 3.77; N6 1.30 1.14 3.67; C7 2.52 0.78 4.38; H8 2.41 -0.19 4.89; H9 2.76 1.53 5.15; H10 3.39 0.72 3.70; C11 1.49 -2.33 3.05; H12 1.57 -2.74 1.97; H13 2.29 -1.59 3.18; H14 1.70 -3.21 3.68; N15 0.18 -1.79 3.29; C16 -0.85 -2.79 3.24; H17 -0.85 -3.32 2.23; H18 -0.68 -3.58 3.99; H19 -1.85 -2.36 3.38; Ru20 -4.02 0.94 1.93; C21 -4.42 -1.02 1.56; O22 -4.94 -1.90 2.25; C23 -3.91 3.44 1.46; O24 -3.75 3.06 2.63; C25 -2.13 0.69 1.39; O26 -1.13 0.94 2.25; Cl27 -3.27 0.16 4.10; Cl28 -6.61 1.70 2.17; Al(s) -2.93 1.98 -0.17; Al(s) -5.43 0.19 -0.14; Ru(s) -5.40 2.76 0.20; Ru(s) -2.89 -0.77 0.15; Ru(s) -5.34 -2.38 0.07; Ru(s) -2.99 4.52 0.08; Ru(s) -0.54 1.01 0.04; Ru(s) -7.82 1.08 0.08"}}, "notes": ["Whatever has over nine atoms other than H is in a wider cell than the rest. Each energy is taken against its own cell's clean slab."], "run_times": ["a search for a fragment's poses with the learned potential PET-MAD (131 atoms): 1,427 s on 16 vCPUs (Intel Xeon).", "a search for a step's saddles with the learned potential PET-MAD (140 atoms): 7,149 s on 16 vCPUs (AMD EPYC).", "rev-vdW-DF2 search for a saddle and its ends in our DFT code, with the learned potential PET-MAD choosing the steps, 2 runs (140 atoms): 2,040 to 2,367 s each on 16 vCPUs (Intel Xeon).", "rev-vdW-DF2 relaxation of a slab in our DFT code (112 atoms): 59 s on 16 vCPUs (Intel Xeon).", "rev-vdW-DF2 single point on a slab in our DFT code, with a search for lower electronic states, 3 runs (112 to 140 atoms): 66 to 610 s each on 16 vCPUs (AMD EPYC, Intel Xeon).", "r²SCAN+rVV10 single point on a slab in our DFT code, with a search for lower electronic states, 2 runs (112 to 140 atoms): 235 to 739 s each on 16 vCPUs (AMD EPYC, Intel Xeon).", "optB88-vdW single point on a slab in our DFT code, with a search for lower electronic states, 2 runs (112 to 140 atoms): 145 to 190 s each on 16 vCPUs (Intel Xeon).", "RPBE single point on a slab in our DFT code, with a search for lower electronic states, 2 runs (112 to 140 atoms): 84 to 166 s each on 16 vCPUs (Intel Xeon).", "searches for saddles and their ends with a learned potential, and not DFT (140 atoms): 60 s on one shared H100.", "rev-vdW-DF2 force constants of an adsorbate by finite differences in our DFT code, 5 runs (140 atoms): 1,062 to 3,514 s each on 16 vCPUs (AMD EPYC, Intel Xeon)."]}